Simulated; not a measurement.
{"series": "Loss of an alkene from X in SbH2X, in the gas", "what_changes": "the ligand X", "about": "These values are gathered from the members' own records, and the series may have further members that aren't given here. A pair of members is compared in the methods that have both. The methods disagree on it if two put it in opposite orders, each by more than any stated margin, and it's otherwise too close to tell if one is within that margin. Signs are counted likewise. A percentage is null where the mean size is within the margin. Agreement between methods doesn't show that they're right.", "quantities": [{"quantity": "the reaction's enthalpy at 298 K, in kJ/mol", "methods_and_checks": ["Single points, in Gaussian bases, on PBE0-D3(BJ) structures, with shared vibrational and spin–orbit terms. CCSD(T) is in a triple-zeta basis, with MP2's correction to quadruple zeta. A member may never have been made. The check that follows covers only the members that are marked as within it. On 16 measured enthalpies of reductive elimination (of H2, CH4, SiH4 or a halogen, mostly from groups 13 and 14), ωB97M-V is off by a mean of 11 kJ/mol (3.7%), and passes the marks that were set beforehand."], "members": [{"member": "SbH2(NHtBu) (X = NHtBu, tert-butylamido)", "ωB97M-V": 64.8, "PBE0-D3(BJ)": 71.1, "r²SCAN-D4": 63.4, "ωB97M(2)": 69.1, "CCSD(T)": 67.0}, {"member": "SbH2(NEtMe) (X = NEtMe, ethylmethylamido)", "ωB97M-V": 76.2, "PBE0-D3(BJ)": 90.0, "r²SCAN-D4": 81.1, "ωB97M(2)": 79.4, "CCSD(T)": 74.6}, {"member": "SbH2(NEt2) (X = NEt2, diethylamido)", "ωB97M-V": 71.3, "PBE0-D3(BJ)": 84.7, "r²SCAN-D4": 74.8, "ωB97M(2)": 73.8, "CCSD(T)": 69.3}, {"member": "SbH2(NiPr2) (X = NiPr2, diisopropylamido)", "ωB97M-V": 62.1, "PBE0-D3(BJ)": 70.4, "r²SCAN-D4": 60.8, "ωB97M(2)": 64.7, "CCSD(T)": 61.2}, {"member": "SbH2(OEt) (X = OEt, ethoxo)", "ωB97M-V": 62.3, "PBE0-D3(BJ)": 75.1, "r²SCAN-D4": 69.3, "ωB97M(2)": 65.4, "CCSD(T)": 59.8}, {"member": "SbH2(OiPr) (X = OiPr, isopropoxo)", "ωB97M-V": 64.4, "PBE0-D3(BJ)": 73.2, "r²SCAN-D4": 68.3, "ωB97M(2)": 68.1, "CCSD(T)": 64.0}, {"member": "SbH2(OtBu) (X = OtBu, tert-butoxo)", "ωB97M-V": 60.6, "PBE0-D3(BJ)": 65.2, "r²SCAN-D4": 61.9, "ωB97M(2)": 64.1, "CCSD(T)": 61.4}], "agreement": {"margin": 4.0, "all methods": {"on_each_member's_sign": {"agree": 7, "disagree": 0}, "on_each_pair's_order": {"agree": 10, "disagree": 1, "too_close_to_tell": 10}}, "PBE0-D3(BJ) against ωB97M-V": {"on_each_member's_sign": {"agree": 7, "disagree": 0}, "on_each_pair's_order": {"agree": 12, "disagree": 0, "too_close_to_tell": 9}, "mean_difference": 9.71, "mean_absolute_difference_as_percent_of_the_mean_size": 14.7, "mean_absolute_difference_in_changes_between_members_as_percent_of_their_mean_size": 68.4}, "r²SCAN-D4 against ωB97M-V": {"on_each_member's_sign": {"agree": 7, "disagree": 0}, "on_each_pair's_order": {"agree": 11, "disagree": 0, "too_close_to_tell": 10}, "mean_difference": 2.56, "mean_absolute_difference_as_percent_of_the_mean_size": 5.0, "mean_absolute_difference_in_changes_between_members_as_percent_of_their_mean_size": 59.4}, "ωB97M(2) against ωB97M-V": {"on_each_member's_sign": {"agree": 7, "disagree": 0}, "on_each_pair's_order": {"agree": 12, "disagree": 0, "too_close_to_tell": 9}, "mean_difference": 3.27, "mean_absolute_difference_as_percent_of_the_mean_size": 5.0, "mean_absolute_difference_in_changes_between_members_as_percent_of_their_mean_size": 11.8}, "CCSD(T) against ωB97M-V": {"on_each_member's_sign": {"agree": 7, "disagree": 0}, "on_each_pair's_order": {"agree": 11, "disagree": 0, "too_close_to_tell": 10}, "mean_difference": -0.629, "mean_absolute_difference_as_percent_of_the_mean_size": 2.3, "mean_absolute_difference_in_changes_between_members_as_percent_of_their_mean_size": 30.9}}}, {"quantity": "the saddle point's enthalpy over the separate reactants at 298 K, in kJ/mol", "methods_and_checks": ["Single points, in Gaussian bases, on PBE0-D3(BJ) structures, with shared vibrational and spin–orbit terms. CCSD(T) is in a triple-zeta basis, with MP2's correction to quadruple zeta. A member may never have been made. The check that follows covers only the members that are marked as within it. A check on 9 measured activation energies (of β-hydride elimination from alkyls of B, Al and Ga, and of the decay of SiH4, Si2H6 and GeH4) missed its marks, as only 5 gave a saddle in PBE0. With ωB97M-V added for such saddles, 9 of the same cases give one, and ωB97M-V is off by a mean of 10 kJ/mol (6.3%), and most on Si2H6, whose saddle lies under its products. Its changes between like molecules are 83% off, and too few are clear for a verdict."], "members": [{"member": "SbH2(NHtBu) (X = NHtBu, tert-butylamido)", "ωB97M-V": 280.2, "PBE0-D3(BJ)": 259.5, "r²SCAN-D4": 247.9, "ωB97M(2)": 280.5, "CCSD(T)": 274.2}, {"member": "SbH2(NEtMe) (X = NEtMe, ethylmethylamido)", "ωB97M-V": 265.9, "PBE0-D3(BJ)": 251.1, "r²SCAN-D4": 240.7, "ωB97M(2)": 265.0, "CCSD(T)": 260.0}, {"member": "SbH2(NEt2) (X = NEt2, diethylamido)", "ωB97M-V": 262.1, "PBE0-D3(BJ)": 245.0, "r²SCAN-D4": 232.6, "ωB97M(2)": 260.0, "CCSD(T)": 253.9}, {"member": "SbH2(NiPr2) (X = NiPr2, diisopropylamido)", "ωB97M-V": 262.2, "PBE0-D3(BJ)": 250.2, "r²SCAN-D4": 245.8, "ωB97M(2)": 262.9, "CCSD(T)": 259.2}, {"member": "SbH2(OEt) (X = OEt, ethoxo)", "ωB97M-V": 259.7, "PBE0-D3(BJ)": 248.4, "r²SCAN-D4": 235.5, "ωB97M(2)": 260.9, "CCSD(T)": 260.3}, {"member": "SbH2(OiPr) (X = OiPr, isopropoxo)", "ωB97M-V": 249.3, "PBE0-D3(BJ)": 239.3, "r²SCAN-D4": 222.7, "ωB97M(2)": 249.0, "CCSD(T)": 251.4}, {"member": "SbH2(OtBu) (X = OtBu, tert-butoxo)", "ωB97M-V": 235.2, "PBE0-D3(BJ)": 223.2, "r²SCAN-D4": 205.4, "ωB97M(2)": 234.2, "CCSD(T)": 238.5}], "agreement": {"margin": 4.0, "all methods": {"on_each_member's_sign": {"agree": 7, "disagree": 0}, "on_each_pair's_order": {"agree": 13, "disagree": 0, "too_close_to_tell": 8}}, "PBE0-D3(BJ) against ωB97M-V": {"on_each_member's_sign": {"agree": 7, "disagree": 0}, "on_each_pair's_order": {"agree": 15, "disagree": 0, "too_close_to_tell": 6}, "mean_difference": -14.0, "mean_absolute_difference_as_percent_of_the_mean_size": 5.4, "mean_absolute_difference_in_changes_between_members_as_percent_of_their_mean_size": 27.2}, "r²SCAN-D4 against ωB97M-V": {"on_each_member's_sign": {"agree": 7, "disagree": 0}, "on_each_pair's_order": {"agree": 15, "disagree": 0, "too_close_to_tell": 6}, "mean_difference": -26.3, "mean_absolute_difference_as_percent_of_the_mean_size": 10.1, "mean_absolute_difference_in_changes_between_members_as_percent_of_their_mean_size": 37.0}, "ωB97M(2) against ωB97M-V": {"on_each_member's_sign": {"agree": 7, "disagree": 0}, "on_each_pair's_order": {"agree": 16, "disagree": 0, "too_close_to_tell": 5}, "mean_difference": -0.3, "mean_absolute_difference_as_percent_of_the_mean_size": 0.4, "mean_absolute_difference_in_changes_between_members_as_percent_of_their_mean_size": 8.5}, "CCSD(T) against ωB97M-V": {"on_each_member's_sign": {"agree": 7, "disagree": 0}, "on_each_pair's_order": {"agree": 14, "disagree": 0, "too_close_to_tell": 7}, "mean_difference": -2.44, "mean_absolute_difference_as_percent_of_the_mean_size": 1.6, "mean_absolute_difference_in_changes_between_members_as_percent_of_their_mean_size": 33.5}}}]}